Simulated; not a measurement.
{"material": "amorphous AlN", "defect": "Ir in place of Al", "method": "These results are calculated by density functional theory, in the hybrid HSE06 unless a key names another functional. The film is modelled by 6 periodic cells, with no surface, which were chosen from 12 for a low energy and a wide gap. First the learned potential PET-MAD-S 1.6 quenched them from the melt at about 100 K/ps, with springs to keep hot anions from pairing. r²SCAN then aged each by keeping whichever of over 100 local disturbances lowered it, and r²SCAN+rVV10 relaxed it to zero stress. Plain r²SCAN then relaxed its atoms once more. Each site is a random Al atom of a cell. The film only relaxes about the defect, and isn't melted or annealed with it, so an impurity that was there during growth may be bonded otherwise. Our plane-wave PAW DFT code relaxed each charge at fixed volume and spin, first in r²SCAN (500 eV) from distorted starts and from the neighbouring charges' structures, and then in HSE06 (450 eV) from the best of those, at the k-point (¼, ¼, ¼), with Γ too for the band edges. Spin–orbit coupling and zero-point motion are left out. Charged cells have Kumagai and Oba's correction, and vertical levels that of Gake et al., both in our own code, with the film's dielectric constants from perturbation theory in r²SCAN, at Γ in one to three of its cells.", "known_error": "In our tests, mostly on vacancies, H and main-group guests in oxides and nitrides, a site's thermodynamic level in HSE06 moved by 0.05 eV in VASP at the same structures (root mean square), by 0.2 in a cell four times as large, and by 0.2 with 60% more starts, which moved a mean of six sites by 0.1. Most hardly moved, and a few by 1 eV or more. Those starts moved HSE06's vertical levels by 0.4 eV, and formation energies in both HSE06 and r²SCAN by 0.2, apart from two sites in Si₃N₄. Where we compared them, HSE06's gaps of such cells lay from about 1.5 eV under measured ones (SiO₂ and AlN) to about 1 over (Nb₂O₅), so whether a level near an edge is in a real film's gap isn't settled.", "check_against_measurements": "We found no measured level of an identified defect in an amorphous nitride. In HSE06, eleven vertical levels in amorphous oxides were 0.9 eV from measured absorption, photoemission and detrapping energies (root mean square), which misses our bar of 0.6, though an absorption also has the attraction that these leave out. The error in a change was 1.2 eV, against 2.1 for predicting none. HSE06's thermodynamic levels in two silicate glasses failed against redox potentials in melts: under 80% of pairs were in order, and changes were worse than predicting none. A melt compensates each charge and these cells don't, and the errors follow the defect's charge, by about 1 eV for each unit.", "definitions": "A level is the Fermi level at which two relaxed charges are equal in energy, whatever barrier lies between them. A vertical level keeps the atoms of its first charge, and has no attraction between electron and hole. Each method's edges are its own highest filled and lowest empty levels of the same cell with nothing added. They can be tail states, and they and the film's own traps can lie on the miscoordinated atoms that a fast quench leaves. U is the level at which a charge gains an electron less that at which it loses one. It is given only at sites where every carrier is on or beside the defect, and the spin on the Ir changes in both steps with no bond between anions made or broken, so its mean needn't be the difference of the mean levels. A carrier counts as spread if under about half of it lies in a sphere of 15 atoms' volume. So small a cell can't hold a shallow, hydrogen-like state. A state with no unpaired electron is spin-restricted. Each method has its own state of each charge, which is the lowest that it found, except that one with a spread carrier has to be 0.7 eV lower to count, and one with a carrier trapped elsewhere 0.5 eV. Charges that weren't tried can be lower, as the film itself can trap further carriers. A bond is any contact within 0.45 Å of the covalent radii's sum that no third atom bridges at over 80°. Formation energies have the Fermi level at the method's own valence edge, and exchange atoms with fcc Ir and fcc Al. They leave out what the glass itself gained, where undoing the defect shows a gain. If the Ir held all the change, its formal valence would be the charge plus 3. An atom's spin or share is that in its Voronoi cell.", "charges_tried": ["+2", "+1", "0", "−1", "−2"], "site": "6 of 6", "place_angstrom": [7.8, 7.5, 7.73], "bonds_of_the_Al_that_was_there_in_r2scan": "N at 1.84, N at 1.84, N at 1.88, N at 1.90 Å", "the_host_cells_atoms_by_number_of_bonds_in_r2scan": {"Al": {"4": 51, "5": 3}, "N": {"3": 1, "4": 49, "5": 4}}, "structure_before_relaxing_made_from_the_r2scan_host": {"lattice_angstrom": [[10.345, -0.01, -0.03], [-0.01, 10.449, 0.136], [-0.03, 0.136, 10.866]], "positions_angstrom": {"Al1": [2.64, 5.75, 8.43], "Al2": [3.62, 6.28, 2.15], "Al3": [2.04, 7.48, 6.22], "Al4": [5.3, 8.12, 1.53], "Al5": [7.94, 7.96, 10.66], "Al6": [5.84, 3.14, 5.08], "Al7": [6.92, 2.48, 2.46], "Al8": [7.65, 4.36, 9.12], "Al9": [6.53, 1.86, 7.75], "Al10": [9.34, 6.82, 5.36], "Al11": [10.36, 9.59, 3.05], "Al12": [4.44, 0.67, 1.73], "Al13": [5.62, 0.11, 3.79], "Al14": [2.45, 4.37, 10.92], "Al15": [2.85, 9.92, 7.93], "Al16": [1.67, 7.42, 3.79], "Al17": [8.33, 1.03, 4.96], "Al18": [0.64, 2.03, 5.98], "Al19": [1.8, 2.66, 8.92], "Al20": [5.23, 5.73, 10.55], "Al21": [6.14, 2.59, 10.86], "Al22": [9.36, 6.73, 2.47], "Al23": [0.4, 8.05, 8.86], "Al24": [0.54, 1.56, 3.34], "Al25": [3.15, 2.39, 3.88], "Al26": [5.68, 9.65, 6.61], "Al27": [4.69, 4.04, 8.49], "Al28": [10.06, 10.11, 10.99], "Al29": [8.53, 9.84, 7.49], "Al30": [0.27, 9.4, 5.95], "Al31": [2.78, 9.32, 10.89], "Al32": [9.11, 4.09, 4.35], "Al33": [3.48, 5.15, 5.01], "Al34": [10.17, 5.59, 10.41], "Al35": [7.68, 0.61, 10.3], "Al36": [5.56, 6.44, 7.21], "Al37": [9.65, 2.34, 0.02], "Al38": [3.6, 1.76, 6.74], "Al39": [4.8, 7.65, 4.52], "Al40": [7.97, 4.5, 6.61], "Al41": [4.19, 0.7, 9.64], "Al42": [6.62, 5.7, 3.8], "Al43": [1.18, 4.6, 2.5], "Al44": [5.08, 8.02, 9.23], "Al45": [2.92, 10.09, 4.82], "Al46": [0.63, 4.9, 7.14], "Al47": [1.4, 7.38, 0.96], "Al48": [4.95, 3.97, 2.18], "Al49": [7.71, 8.61, 4.57], "Al50": [1.81, 1.55, 1.06], "Al51": [8.36, 4.76, 1.29], "Al52": [7.67, 10.29, 2.05], "Al53": [9.46, 1.95, 8.0], "N54": [5.98, 4.13, 9.87], "N55": [0.46, 7.91, 2.46], "N56": [3.27, 7.87, 1.24], "N57": [9.7, 2.33, 4.52], "N58": [6.03, 7.5, 10.78], "N59": [3.22, 0.49, 0.4], "N60": [3.07, 8.22, 4.76], "N61": [5.84, 9.87, 2.08], "N62": [0.7, 6.13, 8.79], "N63": [7.28, 4.28, 4.94], "N64": [0.55, 7.65, 5.19], "N65": [1.05, 10.38, 4.45], "N66": [7.84, 1.72, 0.98], "N67": [8.13, 6.94, 3.87], "N68": [2.37, 2.3, 5.52], "N69": [3.87, 0.68, 3.49], "N70": [0.99, 8.83, 10.5], "N71": [4.44, 6.21, 8.76], "N72": [2.98, 4.07, 9.14], "N73": [9.6, 5.1, 5.93], "N74": [1.31, 5.5, 0.75], "N75": [8.6, 8.37, 6.25], "N76": [0.31, 0.53, 1.61], "N77": [4.03, 4.94, 0.94], "N78": [1.45, 8.81, 7.45], "N79": [6.04, 1.22, 9.56], "N80": [8.82, 8.44, 8.93], "N81": [5.07, 6.1, 5.5], "N82": [7.96, 3.04, 7.82], "N83": [8.89, 6.48, 0.65], "N84": [5.23, 2.29, 1.53], "N85": [1.81, 2.74, 2.59], "N86": [3.94, 10.38, 6.47], "N87": [1.17, 2.86, 10.68], "N88": [6.04, 8.19, 7.69], "N89": [8.58, 10.01, 3.69], "N90": [6.69, 1.64, 4.13], "N91": [2.9, 1.29, 8.42], "N92": [3.86, 9.33, 9.39], "N93": [2.34, 5.64, 6.58], "N94": [5.27, 6.83, 2.89], "N95": [7.3, 5.74, 7.82], "N96": [5.13, 2.9, 6.97], "N97": [8.31, 9.46, 0.56], "N98": [9.69, 4.82, 2.73], "N99": [4.41, 3.75, 4.01], "N100": [9.81, 0.56, 6.61], "N101": [7.1, 0.41, 6.77], "N102": [9.38, 1.06, 9.64], "N103": [6.82, 4.38, 2.23], "N104": [5.96, 9.05, 4.88], "N105": [8.92, 4.17, 10.49], "N106": [0.53, 3.06, 7.61], "N107": [2.39, 5.72, 3.46], "Ir108": [7.8, 7.5, 7.73]}}, "gap_in_hse06_ev": 3.47, "gap_in_r2scan_ev": 2.75, "levels": [{"charges": "+2/+1", "above_valence_edge_in_hse06_ev": 0.08, "below_conduction_edge_in_hse06_ev": 3.39, "above_valence_edge_in_r2scan_ev": -0.36}, {"charges": "+1/0", "above_valence_edge_in_hse06_ev": 0.81, "below_conduction_edge_in_hse06_ev": 2.66, "above_valence_edge_in_r2scan_ev": 0.38}, {"charges": "0/−1", "above_valence_edge_in_hse06_ev": 1.85, "below_conduction_edge_in_hse06_ev": 1.62, "above_valence_edge_in_r2scan_ev": 1.25}, {"charges": "−1/−2", "above_valence_edge_in_hse06_ev": 2.37, "below_conduction_edge_in_hse06_ev": 1.1, "above_valence_edge_in_r2scan_ev": 1.8}], "vertical_levels": [{"from_charge": "+2", "to_charge": "+1", "above_valence_edge_in_hse06_ev": 0.98, "below_conduction_edge_in_hse06_ev": 2.49}, {"from_charge": "+1", "to_charge": "0", "above_valence_edge_in_hse06_ev": 1.54, "below_conduction_edge_in_hse06_ev": 1.93}, {"from_charge": "0", "to_charge": "+1", "above_valence_edge_in_hse06_ev": 0.08, "below_conduction_edge_in_hse06_ev": 3.38}, {"from_charge": "0", "to_charge": "−1", "above_valence_edge_in_hse06_ev": 2.94, "below_conduction_edge_in_hse06_ev": 0.53}, {"from_charge": "−1", "to_charge": "0", "above_valence_edge_in_hse06_ev": 0.61, "below_conduction_edge_in_hse06_ev": 2.86}, {"from_charge": "−1", "to_charge": "−2", "above_valence_edge_in_hse06_ev": 2.8, "below_conduction_edge_in_hse06_ev": 0.66}, {"from_charge": "−2", "to_charge": "−1", "above_valence_edge_in_hse06_ev": 1.29, "below_conduction_edge_in_hse06_ev": 2.18}], "u_by_charge_in_hse06_ev": {"+1": 0.73, "0": 1.04, "−1": 0.52}, "states_in_hse06": [{"charge": "+2", "unpaired_electrons": 0, "carriers": "on or beside the defect", "lowest_of_the_charges_tried_at_fermi_levels": "below 0.08 eV", "formation_energy_in_r2scan_ev": 6.03, "correction_included_in_hse06_ev": 1.19, "bonds_of_the_added_Ir": "N at 1.84, N at 1.88, N at 1.91, N at 1.99 Å", "other_minima": [{"uncorrected_energy_over_this_in_hse06_ev": 0.22, "unpaired_electrons": 2}, {"uncorrected_energy_over_this_in_hse06_ev": 0.87, "unpaired_electrons": 4, "carriers": "some trapped elsewhere in the film"}], "unpaired_electrons_tried_in_either_method": [0, 2, 4], "starts": {"HSE06": 3, "r²SCAN": 21}, "largest_force_ev_per_angstrom": 0.008, "relaxed_positions_of_atoms_that_moved_over_0.15_angstrom": {"Al36": [5.37, 6.37, 7.18], "Ir108": [7.68, 7.4, 7.82]}}, {"charge": "+1", "unpaired_electrons": 1, "carriers": "on or beside the defect", "lowest_of_the_charges_tried_at_fermi_levels": "above 0.08 eV and below 0.81 eV", "formation_energy_in_r2scan_ev": 5.67, "correction_included_in_hse06_ev": 0.41, "bonds_of_the_added_Ir": "N at 1.91, N at 1.96, N at 1.96, N at 2.02 Å", "atoms_with_most_spin": [{"atom": "Ir108", "spin": 0.52}, {"atom": "N95", "spin": 0.12, "from_the_added_atom_angstrom": 1.9, "bonds": "Al at 1.88, Ir at 1.91, Al at 1.95, Al at 1.97 Å"}, {"atom": "N88", "spin": 0.1, "from_the_added_atom_angstrom": 2.0, "bonds": "Al at 1.87, Al at 1.91, Al at 1.91, Ir at 1.96 Å"}], "other_minima": [{"uncorrected_energy_over_this_in_hse06_ev": 0.94, "unpaired_electrons": 3}], "unpaired_electrons_tried_in_either_method": [1, 3, 5], "starts": {"HSE06": 2, "r²SCAN": 21}, "largest_force_ev_per_angstrom": 0.031, "relaxed_positions_of_atoms_that_moved_over_0.15_angstrom": {"N95": [7.11, 5.59, 7.84], "Ir108": [7.83, 7.36, 7.71]}}, {"charge": "0", "unpaired_electrons": 0, "carriers": "on or beside the defect", "lowest_of_the_charges_tried_at_fermi_levels": "above 0.81 eV and below 1.85 eV", "formation_energy_in_r2scan_ev": 6.06, "bonds_of_the_added_Ir": "N at 1.95, N at 2.03, N at 2.05, N at 2.09 Å", "other_minima": [{"uncorrected_energy_over_this_in_hse06_ev": 0.26, "unpaired_electrons": 0}, {"uncorrected_energy_over_this_in_hse06_ev": 0.56, "unpaired_electrons": 2}], "unpaired_electrons_tried_in_either_method": [0, 2, 4], "starts": {"HSE06": 3, "r²SCAN": 14}, "largest_force_ev_per_angstrom": 0.022, "relaxed_positions_of_atoms_that_moved_over_0.15_angstrom": {"N75": [8.72, 8.51, 6.23], "N80": [8.88, 8.59, 8.88], "N95": [7.02, 5.52, 7.81], "Ir108": [7.95, 7.23, 7.69]}}, {"charge": "−1", "unpaired_electrons": 1, "carriers": "on or beside the defect", "lowest_of_the_charges_tried_at_fermi_levels": "above 1.85 eV and below 2.37 eV", "formation_energy_in_r2scan_ev": 7.31, "correction_included_in_hse06_ev": -0.06, "bonds_of_the_added_Ir": "N at 1.95, N at 2.04, N at 2.06, N at 2.50, Al at 2.51 Å", "atoms_with_most_spin": [{"atom": "Ir108", "spin": 0.64}, {"atom": "N95", "spin": 0.11, "from_the_added_atom_angstrom": 2.0, "bonds": "Al at 1.85, Al at 1.89, Al at 1.95, Ir at 2.04 Å"}], "other_minima": [{"uncorrected_energy_over_this_in_hse06_ev": 0.46, "unpaired_electrons": 3}], "unpaired_electrons_tried_in_either_method": [1, 3], "starts": {"HSE06": 2, "r²SCAN": 15}, "largest_force_ev_per_angstrom": 0.036, "relaxed_positions_of_atoms_that_moved_over_0.15_angstrom": {"Al5": [7.71, 7.77, 10.72], "Al11": [10.33, 9.71, 2.88], "Al23": [0.64, 8.0, 8.74], "Al28": [9.81, 9.78, 10.33], "Al29": [8.58, 9.89, 7.34], "Al37": [9.7, 2.16, 0.15], "N58": [5.86, 7.44, 10.88], "N75": [8.76, 8.56, 6.09], "N76": [0.2, 0.78, 1.61], "N78": [1.58, 8.79, 7.35], "N80": [9.3, 8.84, 8.78], "N97": [8.18, 9.38, 0.37], "Ir108": [7.94, 7.54, 8.23]}}, {"charge": "−2", "unpaired_electrons": 2, "carriers": "on or beside the defect", "lowest_of_the_charges_tried_at_fermi_levels": "above 2.37 eV", "formation_energy_in_r2scan_ev": 9.11, "correction_included_in_hse06_ev": 0.22, "bonds_of_the_added_Ir": "N at 2.01, N at 2.02, N at 2.34, Al at 2.46 Å", "atoms_with_most_spin": [{"atom": "Ir108", "spin": 1.26}, {"atom": "N88", "spin": 0.15, "from_the_added_atom_angstrom": 2.3, "bonds": "Al at 1.82, Al at 1.84, Al at 1.85, Ir at 2.34 Å"}, {"atom": "N80", "spin": 0.14, "from_the_added_atom_angstrom": 2.0, "bonds": "Al at 1.86, Al at 1.88, Al at 1.89, Ir at 2.01 Å"}, {"atom": "N95", "spin": 0.13, "from_the_added_atom_angstrom": 2.0, "bonds": "Al at 1.82, Al at 1.85, Al at 1.93, Ir at 2.02 Å"}], "other_minima": [{"uncorrected_energy_over_this_in_hse06_ev": 0.25, "unpaired_electrons": 2}], "unpaired_electrons_tried_in_either_method": [0, 2, 4], "starts": {"HSE06": 2, "r²SCAN": 13}, "largest_force_ev_per_angstrom": 0.035, "relaxed_positions_of_atoms_that_moved_over_0.15_angstrom": {"Al5": [7.71, 7.72, 10.77], "Al11": [10.3, 9.71, 2.88], "Al23": [0.59, 8.0, 8.74], "Al28": [9.77, 9.75, 10.31], "Al37": [9.7, 2.16, 0.17], "N58": [5.85, 7.45, 10.88], "N75": [8.77, 8.57, 6.04], "N76": [0.19, 0.81, 1.64], "N78": [1.57, 8.79, 7.36], "N80": [9.23, 8.82, 8.77], "N83": [8.83, 6.44, 0.79], "N89": [8.53, 10.04, 3.54], "N95": [7.07, 5.56, 7.83], "N97": [8.16, 9.36, 0.38], "Ir108": [8.09, 7.21, 8.39]}}]}